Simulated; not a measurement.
{"formula": "RhPdCuGa", "space_group": "F-43m", "property": "orbital make-up of the electronic states", "method": {"name": "r²SCAN, with Löwdin's projections of the states", "program": "our DFT code", "known_error": "In our tests on 61 crystals, our DFT code and VASP agreed within 0.05 eV on a centre and 1 point on a share nine times in ten, but another choice of orbitals often changes a share by 10 to 60% of itself, and typically moves a centre by 0.1 eV, or by 0.3 for an early metal's d and 0.7 for a metal's p."}, "notes": ["Our DFT code projects the states on free atoms' orbitals, made orthogonal by Löwdin's method, and our own script averages over energy, so counts and shares are approximate.", "A shell's centre is the mean energy of the middle 80% of its filled states, over all its element's atoms, and its marks are the means around their 10% and 90% points. Its count includes its share of the bonds, so a formally empty shell has one too.", "Energies are from the Fermi level, and states are counted down to −12 eV, or −17 for Ga 4s and Ga 4p. A shell may have gaps between its marks, so its centre is a mean and needn't be a level. Weight in a distant band can pull a mark far out, and the centre too.", "Densities of states are of both spins, and are converged to about 5%, except beside narrow peaks and in dips. Those at the Fermi level are averaged over about 0.1 eV, so beside a steep edge they take in its tail.", "The rest of the states lies in shells that aren't named, such as most elements' outer s, or in no orbital, as between the atoms. Most metals' empty p shells aren't projected on, so their neighbours' counts and shares take in part of that weight."], "structure": {"cell": {"a": 5.974}, "sites": [["Rh", "4a", 0, 0, 0], ["Pd", "4b", 0.5, 0.5, 0.5], ["Cu", "4c", 0.25, 0.25, 0.25], ["Ga", "4d", 0.75, 0.75, 0.75]], "relaxed_in": "r²SCAN", "starting_structure": "a calculated one from the Alexandria database"}, "values": {"filled_shells": {"Rh 4d": {"electrons_per_atom": 8.5, "centre_eV": -2.25, "lower_mark_eV": -4.7, "upper_mark_eV": -0.6}, "Pd 4d": {"electrons_per_atom": 9.3, "centre_eV": -3.38, "lower_mark_eV": -5.1, "upper_mark_eV": -1.3}, "Cu 3d": {"electrons_per_atom": 9.7, "centre_eV": -2.4, "lower_mark_eV": -4.1, "upper_mark_eV": -1.0}, "Ga 4s": {"electrons_per_atom": 1.2, "centre_eV": -7.18, "lower_mark_eV": -8.8, "upper_mark_eV": -2.1}, "Ga 4p": {"electrons_per_atom": 2.2, "centre_eV": -3.98, "lower_mark_eV": -6.2, "upper_mark_eV": -1.2}}, "states_at_the_fermi_level_per_eV_per_atom": 0.19, "mean_states_per_eV_per_atom_in_ranges_from_the_fermi_level": {"−1.5 to 0 eV": 0.94, "−0.3 to 0 eV": 0.32, "0 to 0.3 eV": 0.18, "0 to 1.5 eV": 0.3}, "shares_at_the_fermi_level_percent": {"Rh 4d": 36, "Ga 4p": 18, "Cu 3d": 18, "Pd 4d": 10, "Ga 4s": 4, "the rest": 13}, "states_at_the_fermi_level_per_eV_per_atom_of_its_element": {"Rh 4d": 0.28, "Pd 4d": 0.08, "Cu 3d": 0.14, "Ga 4s": 0.03, "Ga 4p": 0.14}}, "ground_state": {"method": "r²SCAN", "program": "our DFT code", "energy_above_hull_meV_per_atom": 9, "magnetic_order": "none"}, "notes_on_the_results": {"notes": ["Within 1.5 eV of the Fermi level the density of states, per eV and atom and averaged over about 0.1 eV, is highest (1.89) at −0.85 eV. It stays above half of that from −1.08 to −0.43 eV. Within 1.5 eV of the Fermi level it is lowest (0.17) at +0.25 eV."]}, "run_times": {"this_property": ["Our DFT code, r²SCAN single point with density of states (4 atoms, 10×10×10 k-mesh, 19×19×19 k-mesh for the density of states): 23 s on 4 vCPUs (AMD EPYC)."]}}